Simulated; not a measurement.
{"subject": "Diffusion of one Ir adatom on one layer of pseudomorphic Ir on Rh(111)", "series": ["Adatoms on one layer of pseudomorphic Ir on Rh(111), in which the adatom changes", "Ir adatoms on Rh(111), with a pseudomorphic cap beneath them, in which the cap changes"], "substrate": "The cell has Ir₁₆Rh₄₈ and one adatom, in 10.69 × 10.69 Å at 60°, and is 22.1 Å high. It was cut from the fcc crystal (a = 3.780 Å in PBEsol), with close-packed rows along x, and its lowest 32 atoms are held. The added element's arrangement is a chosen model, begun on the sites that continue the metal's own stacking, and wasn't compared with others, such as mixed, clustered or misfitted ones. The clean slab was relaxed in each semilocal method, also from one random shake, which found nothing lower by over 0.02 eV. No other reconstruction was tried, whatever the real face does.", "method": {"PBEsol": "Plane-wave PAW in the DFT code, with a cutoff of 420 eV (the middle of a smooth one), 3 × 3 k-points centred on Γ, Gaussian smearing of 0.15 eV extrapolated to zero, and a dipole correction. Sites and saddles were run without spin, unless a test of each found a lower magnetic state. Each site and saddle is converged to 0.03 eV/Å on DFT's own forces, and each saddle's DFT curvature along its path is negative or nearly zero, unless a doubt says otherwise. Forces had an SCF tolerance of 1e-6 eV an atom, which is looser than the default. Each energy had the default, and the program's search for lower electronic states. In a magnetic slab that search keeps the order of the slab's moments.", "r²SCAN+rVV10": "Converged in the same way at its own lattice constant (+0.2%), with a cutoff of 570 eV. Its points began at PBEsol's, and it had no search of its own for other sites or paths.", "RPBE": "Converged in the same way at its own lattice constant (+1.9%), with a cutoff of 420 eV. Its points began at PBEsol's, and it had no search of its own for other sites or paths.", "search": "The learned potential PET-MAD-S v1.6.0 and then PET-OMAD-S v1.0.0, corrected to this case's 12 PBEsol points, proposed the structures. From 6 unlike places it found 2 sites and traced 1 path between sites, and 4 exchanges with one surface atom, of which DFT followed the lowest if it came within about 0.6 eV of the hops. Every energy here is DFT's, but which sites a saddle joins, and the stability of each point in other directions, rest on that corrected potential. An exchange that DFT didn't follow can still end far below the adatom's lowest site.", "left_out": "The energies have no zero-point or thermal part, and no spin–orbit coupling. The cell is neutral, and the surface has no defects but those named."}, "known_errors": ["No measurement on a strained, capped, alloyed or partly covered metal was compared. Against 87 measured barriers on flat faces, mostly of metals, r²SCAN+rVV10's median error is 26% (0.08 eV), more often too high than too low, which misses our mark of 20%. Between cases that share an adatom or a substrate and differ by over 0.1 eV, it has the right order in 169 of 186 pairs, with a mean error of 47% of the mean difference. The measurements have errors too, and those of different laboratories sometimes differ severalfold. On the 67 that all three have, the median errors are 25% in r²SCAN+rVV10, 26% in PBEsol and 19% in RPBE.", "Against 26 measured adsorption energies of metal atoms, nearly all on metals, r²SCAN+rVV10's median error is 26% (0.53 eV; always guessing the measured median gives 15%), and it binds too strongly in 21. That misses our mark of 10%.", "A harder search from other starts, begun on another potential, was made for 24 random cases of this sort. It changed none of 31 barriers by over 0.03 eV, and 2 more had a value in only one of the searches. Rearranged structures are only met by chance, and it met one over 0.1 eV below the usual search's lowest in 1 of those cases. In one its lowest site was 1.6 eV (20%) higher.", "In 15 random cases on flat metals, two more layers with a finer k-mesh and more vacuum changed barriers by a mean of 0.01 eV (2% of their mean size) and at most 0.03 eV, and adsorption energies by a mean of 0.04 eV (1% or less of their mean size) and at most 0.14 eV. In 1 case the larger cell gave no barrier. In one more the two cells' lowest sites were unlike structures, 2.8 eV apart.", "In 11 random cases on flat metals, a wider cell changed barriers by a mean of 0.01 eV (3% of their mean size) and at most 0.07 eV, and adsorption energies by a mean of 0.04 eV (1% of their mean size) and at most 0.11 eV. In one more the two cells' lowest sites were unlike structures, 1.1 eV apart."], "meanings": "An adsorption energy is from the clean slab and the free atom, and is negative where the atom binds. A barrier for hopping is the highest saddle on the lowest route that was found from the adatom's lowest site to a copy of it, less that site's energy. A structure counts as rearranged, and not as a site, if an atom of the slab has left its place, or if the adatom lies over 2 Å below where it would touch the slab from above (by covalent radii).", "doubts": ["Some of these results are doubtful; see the notes after them."], "energies_eV": {"barrier for hopping, in the easiest direction": {"PBEsol": 0.357, "r²SCAN+rVV10": 0.321, "RPBE": 0.365}, "adsorption energy": {"PBEsol": -6.114, "r²SCAN+rVV10": -5.436, "RPBE": -4.829}}, "agreement_between_methods": ["The barrier for hopping spans 0.044 eV among these 3 methods, or 13% of their mean size.", "The adsorption energy spans 1.285 eV among these 3 methods, or 24% of their mean size.", "They agree on the sign of each energy that more than one of them gives."], "rates_per_second": {"about": "At 25, 100, 250 and 400 °C, for crossing one copy of that saddle from the site that its barrier counts from, by transition-state theory with no tunnelling or recrossing. Every method takes PBEsol's prefactors, which treat the adatom alone, on a held slab, as a quantum harmonic oscillator. The prefactors haven't been checked against measurements, and an error of 0.1 eV in a barrier changes a rate 49-fold at 25 °C and 5.6-fold at 400 °C.", "hopping, in the easiest direction": {"prefactor": "2.4e12, 2.4e12, 2.4e12, 2.4e12 (from vibrations of 2.8, 2.8 and 5.0 THz at the site, and 3.1 and 5.1 THz across the saddle)", "PBEsol": "2.2e6, 3.6e7, 8.7e8, 5.1e9", "r²SCAN+rVV10": "9.0e6, 1.1e8, 1.9e9, 9.5e9", "RPBE": "1.6e6, 2.8e7, 7.3e8, 4.4e9", "fastest_over_slowest": "5.5, 3.9, 2.7, 2.1"}}, "routes_in_PBEsol": {"barrier for hopping, in the easiest direction": "Routes of this height span the whole plane. On the corrected potential one of them has 2 moves, of 1.5 and 1.5 Å, and advances by (-1.3, -2.3) Å."}, "sites_and_saddles_in_PBEsol": {"lowest site": {"place": "an hcp hollow (above an atom of the second layer)", "nearest_neighbours_A": "3 Ir at 2.43", "height_over_the_clean_slab's_outermost_atom_A": 1.85, "most_displaced_atom_of_the_slab": "Ir, by 0.15 Å", "adatom's_Bader_charge_e": -0.04, "adatom's_Hirshfeld_moment_muB": 0.0, "change_in_the_work_function_eV": -0.55, "atoms_around_the_adatom_A": "Ir 0.00 0.00 0.00; Ir 0.00 -1.67 -1.77; Ir 1.44 0.83 -1.77; Ir -1.44 0.83 -1.77; Ir 2.69 -1.56 -1.85; Ir 0.00 3.11 -1.85; Ir -2.69 -1.56 -1.85; Rh 0.00 0.00 -3.98"}, "saddle of the hop": {"energy_over_the_lowest_site_eV": 0.357, "place": "a bridge", "nearest_neighbours_A": "2 Ir at 2.39", "height_over_the_clean_slab's_outermost_atom_A": 1.91, "most_displaced_atom_of_the_slab": "Ir, by 0.14 Å", "adatom's_Bader_charge_e": -0.04, "adatom's_Hirshfeld_moment_muB": 0.0, "change_in_the_work_function_eV": -0.53, "adatom's_rough_share_of_the_motion_along_the_path": 0.91, "atoms_around_the_adatom_A": "Ir 0.00 0.00 0.00; Ir 0.72 -1.28 -1.88; Ir -0.75 1.26 -1.88; Ir -1.99 -1.15 -1.83; Ir 1.99 1.15 -1.84; Ir 3.37 -1.16 -1.92; Ir 0.68 3.50 -1.92; Ir -0.68 -3.51 -1.91; Ir -3.38 1.17 -1.91; Rh 0.68 0.39 -4.07"}, "other site 1": {"energy_over_the_lowest_site_eV": 0.015, "place": "an fcc hollow (above no atom of the second layer)", "nearest_neighbours_A": "3 Ir at 2.45", "height_over_the_clean_slab's_outermost_atom_A": 1.94, "most_displaced_atom_of_the_slab": "Ir, by 0.13 Å", "adatom's_Bader_charge_e": -0.04, "adatom's_Hirshfeld_moment_muB": 0.0, "change_in_the_work_function_eV": -0.57, "atoms_around_the_adatom_A": "Ir 0.00 0.00 0.00; Ir 0.00 1.62 -1.84; Ir 1.40 -0.81 -1.84; Ir -1.40 -0.81 -1.84; Ir 2.70 1.56 -1.94; Ir -2.70 1.56 -1.94; Ir 0.00 -3.12 -1.94"}}, "clean_surface": {"work_function_eV": {"PBEsol": 5.62, "r²SCAN+rVV10": 5.64, "RPBE": 5.36}, "top_layer's_d_band_centre_from_the_Fermi_level_eV": {"PBEsol": {"Ir": -2.26}}, "largest_Hirshfeld_moment_of_an_atom_muB": {"PBEsol": 0.0, "r²SCAN+rVV10": 0.35, "RPBE": 0.0}}, "free_atom": {"moment_muB": {"PBEsol": 3.0, "r²SCAN+rVV10": 3.0, "RPBE": 3.0}}, "notes_on_the_results": {"doubts": ["For the lowest site, saddle of the hop, other site 1 and clean slab, the program warned in r²SCAN+rVV10 that it couldn't confirm the electronic state as the lowest.", "The clean slab is magnetic in r²SCAN+rVV10 (up to 0.35 μB on an atom), but not in PBEsol and RPBE. That magnetism may be an error of the functional, which its values then carry."]}, "run_times": ["r²SCAN+rVV10 relaxation of a bulk metal in the DFT code (1 atoms): 9 s on 8 vCPUs (AMD EPYC).", "r²SCAN+rVV10 relaxation of a clean slab (64 atoms): 2,018 s on 16 vCPUs (AMD EPYC).", "PBEsol relaxation of a bulk metal in the DFT code (1 atoms): 8 s on 8 vCPUs (AMD EPYC).", "PBEsol relaxation of a clean slab, 2 runs (64 atoms): 39 to 320 s each on 16 vCPUs (AMD EPYC).", "search for sites and paths on the learned potential PET-MAD-S v1.6.0 (65 atoms): 148 s on 8 vCPUs (Intel Xeon).", "PBEsol single points that steer the search in the DFT code, 2 runs (65 atoms): 109 to 193 s each on 16 vCPUs (AMD EPYC, Intel Xeon).", "search for sites and paths on the learned potential PET-OMAD-S v1.0.0, corrected to the DFT points so far, 2 runs (65 atoms): 57 to 152 s each on 8 vCPUs (AMD EPYC, Intel Xeon).", "PBEsol points that settle a minimum, and its search for lower states, in the DFT code, 2 runs (65 atoms): 209 to 503 s each on 16 vCPUs (AMD EPYC, Intel Xeon).", "PBEsol points that settle a saddle, and its search for lower states, in the DFT code (65 atoms): 249 s on 16 vCPUs (AMD EPYC).", "PBEsol single point of a clean slab, with the search for lower states, in the DFT code (64 atoms): 293 s on 16 vCPUs (AMD EPYC).", "PBEsol states of a free atom in the DFT code (1 atoms): 30 s on 8 vCPUs (AMD EPYC).", "PBEsol single points for the adatom's vibrations in the DFT code, 2 runs (65 atoms): 190 to 192 s each on 16 vCPUs (AMD EPYC, Intel Xeon).", "r²SCAN+rVV10 single point of a clean slab, with the search for lower states, in the DFT code (64 atoms): 1,140 s on 16 vCPUs (AMD EPYC).", "r²SCAN+rVV10 states of a free atom in the DFT code (1 atoms): 242 s on 8 vCPUs (AMD EPYC).", "r²SCAN+rVV10 points that settle a minimum, and its search for lower states, in the DFT code, 2 runs (65 atoms): 866 to 1,500 s each on 16 vCPUs (AMD EPYC, Intel Xeon).", "r²SCAN+rVV10 points that settle a saddle, and its search for lower states, in the DFT code (65 atoms): 962 s on 16 vCPUs (AMD EPYC).", "RPBE relaxation of a bulk metal in the DFT code (1 atoms): 8 s on 8 vCPUs (AMD EPYC).", "RPBE relaxation of a clean slab, 2 runs (64 atoms): 64 to 472 s each on 16 vCPUs (AMD EPYC).", "RPBE single point of a clean slab, with the search for lower states, in the DFT code (64 atoms): 372 s on 16 vCPUs (AMD EPYC).", "RPBE states of a free atom in the DFT code (1 atoms): 49 s on 8 vCPUs (AMD EPYC).", "RPBE points that settle a minimum, and its search for lower states, in the DFT code, 2 runs (65 atoms): 332 to 414 s each on 16 vCPUs (AMD EPYC, Intel Xeon).", "RPBE points that settle a saddle, and its search for lower states, in the DFT code (65 atoms): 1,124 s on 16 vCPUs (Intel Xeon)."]}